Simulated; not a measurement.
{"formula": "SiAsTe3", "space_group": "R-3", "property": "spin–orbit splittings at the band edges", "method": {"name": "r²SCAN with spin–orbit coupling", "program": "dft", "known_error": "In our tests on 11 semiconductors with no atom heavier than tellurium, r²SCAN's split-off energies were typically 5% under the measured ones (in Carrier and Wei, arXiv:cond-mat/0403409), while its gaps are usually too narrow, and its spin splittings have had only one test against measurement (Sakano et al., arXiv:1205.3005)."}, "notes": ["The bands, and so the gap, were made self-consistent with spin–orbit coupling, with no atom moved.", "The crystal has an inversion, which with time reversal keeps every level twofold, so no band's spins are split.", "Coordinates of k are in the reciprocal axes of the conventional cell.", "The remaining notes are on the crystal's structure and ground state.", "Without spin–orbit coupling, a narrow gap in r²SCAN+rVV10 of a compound of Sb, Te, Hg or Tl can be too wide as well as too narrow.", "With spin–orbit coupling a gap in r²SCAN+rVV10 is usually too narrow, so it needn't be nearer the real one than the gap without."], "structure": {"cell": {"a": 6.964, "c": 21.239}, "sites": [["Si", "6c", 0, 0, 0.0537], ["As", "6c", 0, 0, 0.3317], ["Te", "18f", 0.0026, 0.3488, 0.9128]], "relaxed_in": "r²SCAN+rVV10", "starting_structure": "a guess, made by putting other elements into another crystal's structure, and relaxing or resizing it with learned potentials"}, "values": {"r²SCAN_gap_without_the_coupling_eV": 0.79, "r²SCAN_gap_with_the_coupling_eV": 0.68, "valence_top_at": "near k = (0.17, −0.08, 1.3)", "conduction_bottom_at": "zone-boundary point k = (0, 0, 1.5)", "valence_spin_splitting_meV": 0, "valence_spin_splitting_coefficient_α_eV_Å": 0, "conduction_spin_splitting_meV": 0, "conduction_spin_splitting_coefficient_α_eV_Å": 0}, "ground_state": {"method": "r²SCAN+rVV10", "program": "dft", "energy_above_hull_meV_per_atom": 2, "magnetic_order": "none"}, "notes_on_the_results": {"notes": ["Without the coupling, neither edge is a threefold level that lies clear of the other bands, so no split-off energy is given."]}, "run_times": {"this_property": ["r²SCAN single point, 2 runs (10 atoms): 7 s (50 k-points) and 41 s (162 k-points) on 4 vCPUs (Intel Xeon).", "r²SCAN single point with band energies, 2 runs (10 atoms, 98 k-points): 11 s (bands at 67 k-points) and 13 s (bands at 89 k-points) on 16 vCPUs (AMD EPYC).", "r²SCAN single point with band energies, 2 runs (10 atoms, 98 k-points): 20 s (bands at 19 k-points) and 40 s (bands at 45 k-points) on 4 vCPUs (Intel Xeon).", "r²SCAN+SOC single point with band energies (10 atoms, 4×4×4 k-mesh, with a search for the band edges): 5.7 min on 16 vCPUs (AMD EPYC).", "Together these used 1.8 vCPU-hours."]}}